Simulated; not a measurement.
{"formula": "Rb3LaCe2Se6", "space_group": "C2/m", "property": "relaxed structure and formation energy", "method": {"name": "r²SCAN+rVV10", "program": "dft", "known_error": "On compounds with a large volume per atom in our tests, it missed measured formation enthalpies by 0.06 eV per atom and volumes by 1.7% on average. Its competing phases and elements may have used any of our builds. Put on one zero, their energies agreed within 0.13 meV per atom in nine of ten, but about one magnetic run in fifty ended in another state."}, "notes": ["A learned potential took the relaxation's first steps, and DFT finished it. No distortion of lower symmetry was looked for, except any that an order of spins or orbitals brings, so the crystal may be unstable against one.", "The hull is built from a list of measured and predicted phases of these elements, in the same method. Most of those were relaxed by a learned potential and then loosely by DFT, which in a few left the potential's cell as it was.", "A label such as Rb1 counts that element's sites, in the structure's order.", "The formation energy is relative to bcc Rb, double hcp La, fcc Ce and trigonal Se.", "Our list of phases has no other structure of this formula, so none was compared.", "r²SCAN leaves the 4f electron of trivalent Ce at the Fermi level, which can make an insulator a metal. A partly filled 4f shell has several states in r²SCAN, and a calculation can end in one that is up to 0.1 eV per atom above the lowest.", "r²SCAN+rVV10 can choose the wrong magnetic order, or give one to a crystal that really has none.", "The moment on Ce is the spin alone, without the orbital moment, which opposes the spin and is usually larger."], "caution": "Some of these results are doubtful; see the notes after them.", "structure": {"cell": {"a": 7.638, "b": 13.23, "c": 8.279, "beta": 107.91}, "sites": [["Rb", "2a", 0, 0, 0], ["Rb", "4g", 0, 0.3335, 0], ["La", "2d", 0, 0.5, 0.5], ["Ce", "4h", 0, 0.1668, 0.5], ["Se", "4i", 0.2319, 0, 0.7035], ["Se", "8j", 0.2359, 0.3321, 0.7035]], "relaxed_in": "r²SCAN+rVV10", "before_relaxation": {"source": "a calculated one from the Alexandria database", "space_group": "C2/m", "cell": {"a": 7.688, "b": 13.315, "c": 8.381, "beta": 107.81}, "sites": [["Rb", "2a", 0, 0, 0], ["Rb", "4g", 0, 0.3339, 0], ["La", "2d", 0, 0.5, 0.5], ["Ce", "4h", 0, 0.1667, 0.5], ["Se", "4i", 0.2301, 0, 0.7001], ["Se", "8j", 0.235, 0.3317, 0.7001]]}}, "values": {"formation_energy_eV_per_atom": -2.04, "energy_above_hull_meV_per_atom": 0, "cohesive_energy_eV_per_atom": 4.68, "band_gap_eV": 1.06, "gap_is_direct": true, "least_direct_gap_eV": 1.06, "density_g_per_cm3": 4.8, "volume_Å3_per_atom": 33.17, "magnetic_order": "antiferromagnetic", "kind_of_order_is_decided_in_this_method": false, "net_moment_μB_per_formula_unit": 0.0, "dimensions_of_bonding": 3, "is_polar": false, "nearest_neighbours_Å": {"Ce–Se": 3.0, "La–Se": 3.03, "Rb–Se": 3.44}, "neighbours": {"Rb1": "6 Se (2 at 3.44 and 4 at 3.46 Å) [RbSe₆ octahedron, angles 79 to 101°]", "Rb2": "6 Se (2 at 3.44 and 4 at 3.46 Å) [RbSe₆ octahedron, angles 79 to 101°]", "La": "6 Se at 3.03 Å [LaSe₆ octahedron, angles 85 to 95°]", "Ce": "6 Se at 3.00 Å [CeSe₆ octahedron, angles 85 to 94°]", "Se1": "2 Ce at 3.00 Å, 1 La at 3.03 Å and 3 Rb (1 at 3.44 and 2 at 3.46 Å)", "Se2": "2 Ce at 3.00 Å, 1 La at 3.03 Å and 3 Rb (1 at 3.44 and 2 at 3.46 Å)"}, "lowest_mixture_of_other_formulas": [{"formula": "RbCeSe2", "space_group": "R-3m", "share_of_atoms": 0.667, "formation_energy_eV_per_atom": -2.017, "structure_is_from": "the Materials Project"}, {"formula": "RbLaSe2", "space_group": "R-3m", "share_of_atoms": 0.333, "formation_energy_eV_per_atom": -2.088, "structure_is_from": "the Materials Project"}], "energy_above_that_mixture_meV_per_atom": 0}, "notes_on_the_results": {"notes": ["The lowest orders that were compared lie within 1 meV per magnetic atom of each other, so in this method the crystal would order only below about 10 K, if at all, unless other pairs of spins couple more strongly.", "Through its 6 Se, La shares edges with 6 Ce. Through its 6 Se, Ce shares edges with 3 La and 3 Ce. That count leaves out Rb.", "The magnetic order is undecided, since the lowest states are too close to rank with confidence.", "The gap depends on the order: in r²SCAN+rVV10 and on the same k-points, another state, with a net moment of 2.0 μB per formula unit, has a gap that is 0.11 eV narrower.", "The band gap is direct, at the zone-boundary point k = (0, 1, 0.5). The valence bands are as high at Γ, to within 0.01 eV. Here k is in the reciprocal axes of the conventional cell.", "Beside the open 4f shell of trivalent Ce, the gap in r²SCAN+rVV10 usually opens at the 4f levels, and one of this size was typically a third of HSE06's in our tests."]}, "run_times": {"relaxation_and_ground_state": ["The learned potential PET-MAD, first guess at the structure, which DFT may not use (12 atoms): 11 s on 4 vCPUs (Intel Xeon).", "r²SCAN+rVV10 single point (12 atoms, 3×3×3 k-mesh, spin-polarised): 84 s on 4 vCPUs (Intel Xeon).", "r²SCAN+rVV10 single point, 13 runs (spin-polarised): from 30 s (12 atoms, 4×4×4 k-mesh, light settings) to 2.2 min (12 atoms, 128 k-points) on 16 vCPUs (Intel Xeon), summing to 12 min.", "r²SCAN+rVV10 relaxation (12 atoms, 48 k-points, spin-polarised, 4 steps): 2.4 min on 16 vCPUs (Intel Xeon).", "r²SCAN+rVV10 single point (12 atoms, 48 k-points, light settings): 20 s on 4 vCPUs (Intel Xeon).", "r²SCAN+rVV10 single point, 2 runs (24 atoms, 24 k-points, spin-polarised, light settings): 19 to 27 s each on 16 vCPUs.", "r²SCAN+rVV10 single point with band energies, 2 runs (12 atoms, 100 k-points, spin-polarised): 2.7 min (bands at 77 k-points) and 2.7 min (bands at 55 k-points) on 16 vCPUs (Intel Xeon).", "Together these used 5.6 vCPU-hours."]}}